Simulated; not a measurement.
{"series": "Pd_ad in monolayer WSe₂", "what_changes": "the biaxial strain", "about": "These values are gathered from the members' own records, and the series may have further members that aren't given here. A pair of members is compared in the methods that have both. The methods disagree on it if two put it in opposite orders, each by more than any stated margin, and it's otherwise too close to tell if one is within that margin. Signs are counted likewise. A percentage is null where the mean size is within the margin. Agreement between methods doesn't show that they're right.", "quantities": [{"quantity": "the neutral defect's formation energy, with every element from its own phase, in eV", "methods_and_checks": ["Plane-wave DFT, of single defects or pairs in free-standing monolayers, in cells of 72 to 252 sites at Γ, with no spin–orbit coupling. Each charge's lowest shape and spin was searched for, and charged cells are corrected to a lone defect. HSE06, r²SCAN+rVV10 and rev-vdW-DF2 are relaxed on their own lattices. The screened hybrid, whose exact exchange follows the sheet's screening, is a single point on HSE06's structure. X_Y is X on a site of Y, v a vacancy, ad an adatom and i an interstitial. The levels missed their lab check, by about 15% of the gap against 12 that were measured on substrates, and ordered those no better than chance. HSE06's type of doping was right in 24 of 26 cases. No formation energy was checked against a measurement."], "members": [{"member": "-2%", "note": "Its reservoir is a metal that HSE06 suits poorly.", "HSE06": 1.73, "r²SCAN+rVV10": 2.31, "rev-vdW-DF2": 2.19}, {"member": "0%", "note": "Its reservoir is a metal that HSE06 suits poorly.", "HSE06": 1.6, "r²SCAN+rVV10": 2.17, "rev-vdW-DF2": 2.05}, {"member": "+2%", "note": "Its reservoir is a metal that HSE06 suits poorly.", "HSE06": 1.46, "r²SCAN+rVV10": 2.02, "rev-vdW-DF2": 1.91}, {"member": "+4%", "note": "Its reservoir is a metal that HSE06 suits poorly.", "HSE06": 1.33, "r²SCAN+rVV10": 1.88, "rev-vdW-DF2": 1.78}], "agreement": {"margin": 0.1, "all methods": {"on_each_member's_sign": {"agree": 4, "disagree": 0}, "on_each_pair's_order": {"agree": 6, "disagree": 0}}, "r²SCAN+rVV10 against HSE06": {"on_each_member's_sign": {"agree": 4, "disagree": 0}, "on_each_pair's_order": {"agree": 6, "disagree": 0}, "mean_difference": 0.565, "mean_absolute_difference_as_percent_of_the_mean_size": 36.9, "mean_absolute_difference_in_changes_between_members_as_percent_of_their_mean_size": 7.5}, "rev-vdW-DF2 against HSE06": {"on_each_member's_sign": {"agree": 4, "disagree": 0}, "on_each_pair's_order": {"agree": 6, "disagree": 0}, "mean_difference": 0.452, "mean_absolute_difference_as_percent_of_the_mean_size": 29.6, "mean_absolute_difference_in_changes_between_members_as_percent_of_their_mean_size": 2.2}}}, {"quantity": "the (+1/0) level, in eV above the middle of each method's own gap", "methods_and_checks": ["Plane-wave DFT, of single defects or pairs in free-standing monolayers, in cells of 72 to 252 sites at Γ, with no spin–orbit coupling. Each charge's lowest shape and spin was searched for, and charged cells are corrected to a lone defect. HSE06, r²SCAN+rVV10 and rev-vdW-DF2 are relaxed on their own lattices. The screened hybrid, whose exact exchange follows the sheet's screening, is a single point on HSE06's structure. X_Y is X on a site of Y, v a vacancy, ad an adatom and i an interstitial. The levels missed their lab check, by about 15% of the gap against 12 that were measured on substrates, and ordered those no better than chance. HSE06's type of doping was right in 24 of 26 cases. No formation energy was checked against a measurement."], "members": [{"member": "-2%", "note": "HSE06's gap is 2.15 eV.", "HSE06": -1.31, "screened hybrid": -1.32}, {"member": "0%", "note": "HSE06's gap is 2.08 eV.", "HSE06": -1.33, "screened hybrid": -1.32}, {"member": "+2%", "note": "HSE06's gap is 1.79 eV.", "HSE06": -1.1, "screened hybrid": -1.07, "r²SCAN+rVV10": -1.0}, {"member": "+4%", "note": "HSE06's gap is 1.49 eV.", "HSE06": -0.86, "screened hybrid": -0.84, "r²SCAN+rVV10": -0.77, "rev-vdW-DF2": -0.79}], "agreement": {"margin": 0.1, "all methods": {"on_each_member's_sign": {"agree": 4, "disagree": 0}, "on_each_pair's_order": {"agree": 5, "disagree": 0, "too_close_to_tell": 1}}, "screened hybrid against HSE06": {"on_each_member's_sign": {"agree": 4, "disagree": 0}, "on_each_pair's_order": {"agree": 5, "disagree": 0, "too_close_to_tell": 1}, "mean_difference": 0.0125, "mean_absolute_difference_as_percent_of_the_mean_size": 1.5, "mean_absolute_difference_in_changes_between_members_as_percent_of_their_mean_size": 8.0}, "r²SCAN+rVV10 against HSE06": {"on_each_member's_sign": {"agree": 2, "disagree": 0}, "on_each_pair's_order": {"agree": 1, "disagree": 0}, "mean_difference": 0.095, "mean_absolute_difference_as_percent_of_the_mean_size": 9.7, "mean_absolute_difference_in_changes_between_members_as_percent_of_their_mean_size": 4.2}}}]}